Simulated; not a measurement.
{"formula": "KCaFeCl5", "space_group": "C2/c", "property": "band gap", "method": {"name": "HSE06, without phonons or spin–orbit coupling", "program": "dft", "known_error": "In our tests on 44 magnetic insulators of 3d metals, HSE06 missed the measured gap, mostly an edge of absorption, by 0.7 eV on average, and was usually too wide."}, "notes": ["Whether the gap is direct is judged in the zone of the magnetic cell, which is twice as large as the crystal's primitive cell and folds its bands.", "Excitations within a partly filled d shell can absorb light far below this gap.", "The remaining notes are on the crystal's structure and ground state.", "r²SCAN+U+rVV10 can choose the wrong magnetic order, or give one to a crystal that really has none."], "caution": "The crystal's structure or ground state is in some doubt; see the notes after the results.", "structure": {"cell": {"a": 8.661, "b": 11.808, "c": 9.582, "beta": 111.93}, "sites": [["K", "4e", 0, 0.348, 0.25], ["Ca", "4a", 0, 0, 0], ["Fe", "4e", 0, 0.6814, 0.25], ["Cl", "4e", 0, 0.0912, 0.25], ["Cl", "8f", 0.1227, 0.2085, 0.6199], ["Cl", "8f", 0.174, 0.4341, 0.9427]], "relaxed_in": "r²SCAN+U+rVV10 (U = 2.5 eV on Fe)", "starting_structure": "a calculated one from the Alexandria database"}, "values": {"band_gap_eV": 3.74, "gap_type": "indirect, but nearly direct", "least_direct_gap_eV": 3.76, "sizes_of_the_largest_moments_within_atomic_spheres_μB": {"Fe": 3.51}}, "ground_state": {"method": "r²SCAN+U+rVV10", "program": "dft", "energy_above_hull_meV_per_atom": 58, "band_gap_eV": 3.03, "magnetic_order": "antiferromagnetic", "kind_of_order_is_decided_in_this_method": false}, "notes_on_the_results": {"notes": ["The remaining notes are on the crystal's structure and ground state.", "The magnetic order is undecided, since the lowest states are too close to rank with confidence.", "The gap depends on the order: in r²SCAN+U+rVV10 and on the same k-points, another state, with a net moment of 4.0 μB per formula unit, has a gap that is 0.06 eV narrower."]}, "run_times": {"this_property": ["HSE06 single point with band energies (32 atoms, 8 k-points, bands at 4 k-points, spin-polarised): 85 s on 32 vCPUs (Intel Xeon)."]}}